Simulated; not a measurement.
{"formula": "Li3PtIn3O8", "space_group": "R-3m", "property": "relaxed structure and formation energy", "method": {"name": "r²SCAN", "program": "dft", "known_error": "On oxides and halides in our tests, it missed measured formation enthalpies by 0.07 eV per atom and volumes by 1% on average. Its competing phases and elements may have used any of our builds. Put on one zero, their energies agreed within 0.13 meV per atom in nine of ten, but about one magnetic run in fifty ended in another state."}, "notes": ["A learned potential took the relaxation's first steps, and DFT finished it. No distortion of lower symmetry was looked for, except any that an order of spins or orbitals brings, so the crystal may be unstable against one.", "The values with spin–orbit coupling rest on a further run, with no atom moved. All the others leave it out.", "The hull is built from a list of measured and predicted phases of these elements, in the same method. Most of those were relaxed by a learned potential and then loosely by DFT, which in a few left the potential's cell as it was.", "In our tests the cohesive energies of 22 transition metals missed by 0.4 eV per atom on average, and a compound carries its elements' errors in proportion.", "A label such as O1 counts that element's sites, in the structure's order.", "The formation energy is relative to bcc Li, fcc Pt, tetragonal In and O₂ molecules.", "Our list of phases has no other structure of this formula, so none was compared.", "In our tests on compounds of Rh, Ir, Pd, Pt or Au with oxygen or a halogen, the gap in r²SCAN was typically 30 to 50% narrower than HSE06's, which may itself be too wide.", "With spin–orbit coupling a gap in r²SCAN is usually too narrow, so it needn't be nearer the real one than the gap without."], "values": {"formation_energy_eV_per_atom": -1.7, "energy_above_hull_meV_per_atom": 35, "cohesive_energy_eV_per_atom": 4.39, "band_gap_eV": 2.69, "gap_is_direct": true, "least_direct_gap_eV": 2.69, "density_g_per_cm3": 6.68, "volume_Å3_per_atom": 11.4, "magnetic_order": "none", "formation_energy_with_spin_orbit_eV_per_atom": -1.704, "band_gap_with_spin_orbit_eV": 2.48, "least_direct_gap_with_spin_orbit_eV": 2.48, "dimensions_of_bonding": 3, "is_polar": false, "nearest_neighbours_Å": {"Pt–O": 2.03, "In–O": 2.17, "Li–O": 2.22}, "neighbours": {"Li": "6 O (4 at 2.22 and 2 at 2.24 Å) [LiO₆ octahedron, angles 83 to 97°]", "Pt": "6 O at 2.03 Å [PtO₆ octahedron, angles 87 to 93°]", "In": "6 O (2 at 2.17 and 4 at 2.20 Å) [InO₆ octahedron, angles 79 to 101°]", "O1": "3 In at 2.17 Å and 3 Li at 2.24 Å", "O2": "1 Pt at 2.03 Å, 2 In at 2.20 Å and 2 Li at 2.22 Å"}, "shortest_distances_of_other_pairs_Å": {"Li–Pt": 3.06, "Li–In": 3.06, "Li–Li": 3.18, "Pt–In": 3.18, "In–In": 3.18}, "lowest_mixture_of_other_formulas": [{"formula": "Li2PtO3", "space_group": "C2", "share_of_atoms": 0.4, "formation_energy_eV_per_atom": -1.495, "structure_is_from": "the Materials Project"}, {"formula": "In2O3", "space_group": "Ia-3", "share_of_atoms": 0.333, "formation_energy_eV_per_atom": -1.851, "structure_is_from": "the Materials Project"}, {"formula": "LiInO2", "space_group": "I4_1/amd", "share_of_atoms": 0.267, "formation_energy_eV_per_atom": -1.95, "structure_is_from": "the Materials Project"}], "energy_above_that_mixture_meV_per_atom": 35}, "structure": {"cell": {"a": 6.354, "c": 14.679}, "sites": [["Li", "9d", 0.5, 0, 0.5], ["Pt", "3a", 0, 0, 0], ["In", "9e", 0.5, 0, 0], ["O", "6c", 0, 0, 0.2539], ["O", "18h", 0.1545, 0.8455, 0.0754]], "relaxed_in": "r²SCAN", "before_relaxation": {"source": "a calculated one from the Alexandria database", "space_group": "R-3m", "cell": {"a": 6.437, "c": 14.94}, "sites": [["Li", "9d", 0.5, 0, 0.5], ["Pt", "3a", 0, 0, 0], ["In", "9e", 0.5, 0, 0], ["O", "6c", 0, 0, 0.2537], ["O", "18h", 0.1542, 0.8458, 0.0751]]}}, "notes_on_the_results": {"notes": ["Through its 6 O, Li shares edges with 4 Li, 2 Pt and 4 In, and corners with 6 In. Through its 6 O, Pt shares edges with 6 Li and 6 In. Through its 6 O, In shares edges with 4 Li, 2 Pt and 4 In, and corners with 6 Li.", "No moments survive from a start with parallel spins.", "The band gap is direct, at Γ."]}, "run_times": {"relaxation_and_ground_state": ["The learned potential PET-MAD, first guess at the structure, which DFT may not use (15 atoms): 7 s on 4 vCPUs (AMD EPYC).", "r²SCAN single point, 3 runs (15 atoms): from 7 s (50 k-points) to 15 s (6×6×6 k-mesh) on 4 vCPUs (Intel Xeon), summing to 36 s.", "r²SCAN relaxation (15 atoms, 4×4×4 k-mesh, 6 steps): 18 s on 4 vCPUs (Intel Xeon).", "r²SCAN single point with band energies, 2 runs (15 atoms, 4×4×4 k-mesh): 11 s (bands at 3 k-points) and 26 s (bands at 60 k-points) on 4 vCPUs (Intel Xeon).", "r²SCAN+SOC single point with band energies, 2 runs (15 atoms, 50 k-points): 9 s (bands at 9 k-points) and 11 s (with a search for the band edges over many further k-points) on 16 vCPUs (Intel Xeon).", "Together these used 12 vCPU-minutes."]}}